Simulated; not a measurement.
{"title": "On α-AlF₃(01-12) with one added AlF₃ unit, one Al atom takes 1 H in exchange for the surface's halide", "sort": "ligand exchange", "process": "A model of a step in thermal atomic layer etching. Materials and reagents are varied systematically, so this pair needn't be a known or workable etch.", "surface": "α-AlF₃(01-12) with one added AlF₃ unit. The reacting atom is the added Al. It starts with 5 F as neighbours, of which 1 F is terminal.", "notation": "Each energy is that of its equation's right side less the left, so it's negative where energy is released. What isn't in square brackets is a gas.", "series": [{"series": "On fluorides and fluorinated surfaces, a metal atom takes 1 H in exchange for the surface's halide", "what_changes": "the surface", "here": "α-AlF₃(01-12) with one added AlF₃ unit"}, {"series": "On surfaces of AlF₃, a metal atom takes 1 H in exchange for the surface's halide", "what_changes": "the face or the site", "here": "α-AlF₃(01-12) with one added AlF₃ unit"}, {"series": "On α-AlF₃(01-12) with one added AlF₃ unit, one Al atom takes 1 of an anionic ligand in exchange for the surface's halide", "what_changes": "the ligand", "here": "H"}, {"series": "On α-AlF₃(01-12) with one added AlF₃ unit, one Al atom takes one H after another", "what_changes": "their number", "here": 1}], "method": {"slab": "The slab was cut from the crystal, at r²SCAN+rVV10's lattice, as a stoichiometric and nonpolar one whose ending the learned potential PET-MAD chose. Both its sides were relaxed in r²SCAN+rVV10 before its lowest atoms were held. One formula unit was then put on top, in the lowest place that the potential found, as a model of a rough surface. For this record DFT relaxed all but the 56 held atoms of the slab's 196 (Al₄₉F₁₄₇), in a periodic cell of 13.87 by 13.87 Å at 88° (1.92 nm²) that is 32.5 Å high.", "dft": "Plane-wave PAW DFT in our DFT code, with a cutoff of 570 eV (around which the plane waves fade out), the Γ point alone, Gaussian smearing of 0.02 eV and a dipole correction. Each gas is one molecule in a box, at the same cutoff. Structures were converged on r²SCAN+rVV10's own forces, to 0.03 eV/Å unless a doubt says otherwise, by our optimiser, in which a learned potential only chooses the next point. Each energy is then a single point with a search for lower electronic states, magnetic ones included. The values in HSE06-D3(BJ), rev-vdW-DF2, RPBE and ωB97M-V are such single points on r²SCAN+rVV10's structures, and not those methods' own minima or saddles. RPBE has no dispersion term, so can put a state that dispersion binds, as it does a large adsorbed molecule, far too high.", "search": "Each changed surface was searched with the potential PET-MAD-S 1.6, learned from r²SCAN without spin, with D3(BJ) added, in 144 to 480 relaxations from random starts, short hot dynamics, ligands placed anew and hops of anions. Only forms in which every ligand is whole and bonded to the reacting atom, and no other metal atom has moved by over 1.6 Å, were counted. Those counts include a deeper search, from new starts and with more moves of anions, for the surface without its Al atom and 3 F. The vacancy was also searched without the limit on moves, which gained 0.1 eV at most. Molecules' shapes and spins were searched with the learned potential OrbMol-v2. DFT relaxed the lowest one or few of each, and its own lowest is given. A lower form may exist.", "crystal": "The bulk crystal is AlF₃ in the space group R-3c, relaxed in r²SCAN+rVV10, with a 5×5×5 mesh of k-points."}, "known_errors": ["This sort missed our check against the temperatures at which chlorosilanes and TiCl₄ begin to etch fluoride powders, which tests only an order. Over 17 cases, the energy of an atom's whole removal from one flat face in r²SCAN+rVV10 put 28 of 38 like pairs (74%) in the measured order, where the mark was 75% and chance gives 50%. Those cases rest on seven slabs, and no other ligand or sort of surface was tested.", "A search with twice the effort and another seed led DFT to a form of one of the changed surfaces over 0.1 eV lower in 11 of 46 repeated cases (by up to 1.33 eV). Those repeats were made without any deeper search. On halides, slabs with 1.5 to 2.1 times the atoms changed 12 cases' energies by 0.076 eV on average (2.1% of their mean size), and by at most 0.22. VASP, on the same structures and where it found the same total moments, changed 26 cases' energies by 0.035 eV on average (1.3% of their mean size), and by at most 0.18. A finer k-mesh changed 24 cases' energies by 0.007 eV on average (0.2% of their mean size), and by at most 0.08.", "With two or more ligands on the atom, one search alone can miss a far lower form. ", "Molecules and crystals passed our check of the changes between like cases, against measured or tabulated enthalpies, which include the vibrations that these energies lack. r²SCAN+rVV10's mean errors, with their shares of the enthalpies' mean size, were 0.17 eV (5%) for 19 sublimations of halides, 0.10 eV (9%) for 13 gaseous dimers and adducts, 0.31 eV (33%) for 9 gas reactions that each exchange two to four F for Cl (half of it from InF₃ alone) and 0.33 eV (35%) for 4 reactions that form gaseous acetylacetonates. In the first two groups its values mostly lie above the enthalpies. On r²SCAN+rVV10's structures the four shares were 4, 8, 50 and 52% in HSE06-D3(BJ); 11, 10, 39 and 46% in rev-vdW-DF2; 43, 42, 41 and 53% in RPBE; 4, 5, 35 and 24% in ωB97M-V.", "Energies are electronic ones, extrapolated to no smearing, with no zero-point, thermal or entropy terms and no spin–orbit coupling. They hold for this slab and coverage, and the slab's size wasn't varied for this case.", "These are differences between minima. No barrier was calculated, nor any decomposition of the ligands, and each gas is the one written molecule, though some would condense or form larger ones."], "values": [{"quantity": "energy to take up the last ligand from its acid", "definition": "[the starting surface] + H₂ → [the surface with 1 H on its Al atom and 1 F fewer] + HF", "eV": {"r²SCAN+rVV10": 1.75, "HSE06-D3(BJ)": 1.55, "rev-vdW-DF2": 1.61, "RPBE": 1.48, "ωB97M-V": 1.63}, "agreement": "The 4 methods with dispersion agree on the sign, and span 0.20 eV, or 11% of r²SCAN+rVV10's value. RPBE, without dispersion, has the same sign as r²SCAN+rVV10."}, {"quantity": "energy for the atom to leave with its ligands", "definition": "[the surface with 1 H on its Al atom and 1 F fewer] → [the surface without its Al atom and 3 F] + AlHF₂", "eV": {"r²SCAN+rVV10": 3.38, "HSE06-D3(BJ)": 3.08, "rev-vdW-DF2": 2.76, "RPBE": 1.76, "ωB97M-V": 3.2}, "agreement": "The 4 methods with dispersion agree on the sign, and span 0.62 eV, or 18% of r²SCAN+rVV10's value. RPBE, without dispersion, has the same sign as r²SCAN+rVV10."}, {"quantity": "energy for the atom to leave as its plain halide", "definition": "[the starting surface] → [the surface without its Al atom and 3 F] + AlF₃", "eV": {"r²SCAN+rVV10": 3.51, "HSE06-D3(BJ)": 3.19, "rev-vdW-DF2": 2.85, "RPBE": 1.82, "ωB97M-V": 3.32}, "agreement": "The 4 methods with dispersion agree on the sign, and span 0.66 eV, or 19% of r²SCAN+rVV10's value. RPBE, without dispersion, has the same sign as r²SCAN+rVV10."}, {"quantity": "energy of the whole removal from this site", "definition": "[the starting surface] + H₂ → [the surface without its Al atom and 3 F] + AlHF₂ + HF", "eV": {"r²SCAN+rVV10": 5.14, "HSE06-D3(BJ)": 4.63, "rev-vdW-DF2": 4.37, "RPBE": 3.24, "ωB97M-V": 4.83}, "agreement": "The 4 methods with dispersion agree on the sign, and span 0.77 eV, or 15% of r²SCAN+rVV10's value. RPBE, without dispersion, has the same sign as r²SCAN+rVV10."}, {"quantity": "energy of the whole removal from the bulk crystal", "definition": "[one Al atom's share of the bulk crystal] + H₂ → AlHF₂ + HF", "eV": {"r²SCAN+rVV10": 5.05, "HSE06-D3(BJ)": 4.58, "rev-vdW-DF2": 4.35, "RPBE": 3.24, "ωB97M-V": 4.76}, "agreement": "The 4 methods with dispersion agree on the sign, and span 0.70 eV, or 14% of r²SCAN+rVV10's value. RPBE, without dispersion, has the same sign as r²SCAN+rVV10."}, {"quantity": "dimerisation energy of the product", "definition": "2 AlHF₂ → (AlHF₂)₂", "eV": {"r²SCAN+rVV10": -2.13, "HSE06-D3(BJ)": -1.97, "rev-vdW-DF2": -1.81, "RPBE": -1.52, "ωB97M-V": -2.0}, "agreement": "The 4 methods with dispersion agree on the sign, and span 0.32 eV, or 15% of r²SCAN+rVV10's value. RPBE, without dispersion, has the same sign as r²SCAN+rVV10."}, {"quantity": "energy to take up the last ligand from another reagent", "definition": "[the starting surface] + SiH₄ → [the surface with 1 H on its Al atom and 1 F fewer] + SiH₃F", "eV": {"r²SCAN+rVV10": 0.6, "HSE06-D3(BJ)": 0.56, "rev-vdW-DF2": 0.51, "RPBE": 0.51, "ωB97M-V": 0.52}, "agreement": "The 4 methods with dispersion agree on the sign, and span 0.09 eV, or 15% of r²SCAN+rVV10's value. RPBE, without dispersion, has the same sign as r²SCAN+rVV10."}, {"quantity": "energy of the whole removal from this site by that reagent", "definition": "[the starting surface] + SiH₄ → [the surface without its Al atom and 3 F] + AlHF₂ + SiH₃F", "eV": {"r²SCAN+rVV10": 3.98, "HSE06-D3(BJ)": 3.64, "rev-vdW-DF2": 3.27, "RPBE": 2.27, "ωB97M-V": 3.72}, "agreement": "The 4 methods with dispersion agree on the sign, and span 0.71 eV, or 18% of r²SCAN+rVV10's value. RPBE, without dispersion, has the same sign as r²SCAN+rVV10."}], "states": {"about": "All of these are r²SCAN+rVV10's, unless a key names another method. An atom's number is its place in the cell, and a bonded neighbour is any atom within about 1.3 times the sum of the covalent radii. A slab's gap and edges are those of the whole thin slab at its k-points, surface states and underside included, so they aren't the material's own. Where a molecule has no bound empty level, its LUMO is a state of its box. The dipole is the whole cell's, and is positive where its positive end is on top. Numbers differ from state to state. Positions are those of the reacting atom, its ligands and their bonded neighbours, or of the atoms around a vacancy, with the vacuum along +z.", "each": [{"state": "the starting surface", "formula": "Al₄₉F₁₄₇", "bonded_neighbours_Å": {"Al193": "F195 1.63, F181 1.83, F196 1.84, F194 1.84, F183 1.85"}, "bonds_that_tie_it_to_the_surface_Å": {"Al193": [1.83, 1.84, 1.84, 1.85]}, "bader_charges_e": {"Al193": 2.64}, "gap_eV": {"r²SCAN+rVV10": 6.67, "HSE06-D3(BJ)": 8.11}, "band_edges_from_the_vacuum_eV": {"r²SCAN+rVV10": {"highest_filled": -9.94, "lowest_empty": -3.27}, "HSE06-D3(BJ)": {"highest_filled": -11.13, "lowest_empty": -3.02}}, "dipole_e_Å": 0.18, "positions_Å": "F181 3.50 0.83 16.38; F183 1.04 3.36 16.57; Al193 2.30 2.06 16.99; F194 1.07 0.82 16.41; F195 2.34 2.02 18.61; F196 3.59 3.25 16.41"}, {"state": "the surface with 1 H on its Al atom and 1 F fewer", "formula": "Al₄₉HF₁₄₆", "bonded_neighbours_Å": {"Al192": "H196 1.55, F180 1.85, F194 1.87, F193 1.87, F182 1.88"}, "bonds_that_tie_it_to_the_surface_Å": {"Al192": [1.85, 1.87, 1.87, 1.88]}, "ligands'_bonds_to_metal_atoms_Å": ["H: H196–Al192 1.55"], "rise_from_its_starting_place_Å": 0.06, "bader_charges_e": {"Al192": 2.54, "H196": -0.72}, "gap_eV": {"r²SCAN+rVV10": 6.08, "HSE06-D3(BJ)": 7.02}, "band_edges_from_the_vacuum_eV": {"r²SCAN+rVV10": {"highest_filled": -9.08, "lowest_empty": -3.01}, "HSE06-D3(BJ)": {"highest_filled": -9.77, "lowest_empty": -2.75}}, "dipole_e_Å": 0.45, "positions_Å": "F180 3.51 0.82 16.38; F182 1.04 3.37 16.58; Al192 2.30 2.06 17.04; F193 1.07 0.81 16.40; F194 3.59 3.25 16.41; H196 2.34 2.02 18.59"}, {"state": "H₂", "formula": "H₂", "bonded_neighbours_Å": {"H1": "H2 0.74"}, "bader_charges_e": {"H1": 0.0, "H2": 0.0}}, {"state": "HF", "formula": "HF", "bonded_neighbours_Å": {"H1": "F2 0.92"}, "bader_charges_e": {"H1": 0.72, "F2": -0.72}}, {"state": "the surface without its Al atom and 3 F", "formula": "Al₄₈F₁₄₄", "bonded_neighbours_Å": {"F180": "Al35 1.66", "F192": "Al45 1.66", "Al45": "F192 1.66, F173 1.84, F169 1.84, F182 1.85, F174 1.86, F168 1.90", "Al34": "F150 1.73, F173 1.76, F149 1.76, F148 1.76, F152 1.76", "Al47": "F146 1.73, F65 1.75, F169 1.76, F145 1.76, F175 1.76", "F182": "Al16 1.76, Al45 1.85", "Al16": "F101 1.73, F102 1.75, F100 1.76, F182 1.76, F103 1.76"}, "gap_eV": {"r²SCAN+rVV10": 6.76, "HSE06-D3(BJ)": 8.2}, "dipole_e_Å": 0.0, "positions_Å": "Al16 -2.95 3.88 14.53; Al34 3.98 3.88 14.53; Al45 0.55 3.86 14.92; Al47 0.38 0.41 14.53; F180 3.59 0.81 16.50; F182 -1.21 4.09 14.41; F192 0.24 4.27 16.49"}, {"state": "AlHF₂", "formula": "AlHF₂", "bonded_neighbours_Å": {"Al1": "H2 1.56, F4 1.64, F3 1.64"}, "bader_charges_e": {"Al1": 2.47, "H2": -0.71, "F3": -0.88, "F4": -0.88}, "homo_lumo_gap_eV": {"r²SCAN+rVV10": 7.74, "HSE06-D3(BJ)": 8.41}, "positions_Å": "Al1 7.79 8.23 8.02; H2 7.16 8.64 9.38; F3 8.86 6.99 7.92; F4 7.42 9.01 6.63"}, {"state": "AlF₃", "formula": "AlF₃", "bonded_neighbours_Å": {"Al1": "F4 1.63, F3 1.63, F2 1.63"}, "bader_charges_e": {"Al1": 2.6, "F4": -0.87}}, {"state": "(AlHF₂)₂", "formula": "Al₂H₂F₄", "bonded_neighbours_Å": {"Al1": "H2 1.55, F3 1.64, F4 1.81, F8 1.81", "Al5": "H6 1.55, F7 1.64, F4 1.81, F8 1.81"}, "bader_charges_e": {"Al1": 2.51, "Al5": 2.51, "H6": -0.73, "F8": -0.91}}, {"state": "SiH₄", "formula": "SiH₄", "bonded_neighbours_Å": {"Si1": "H2 1.48, H4 1.48, H3 1.48, H5 1.48"}, "bader_charges_e": {"Si1": 2.77, "H5": -0.69}}, {"state": "SiH₃F", "formula": "SiH₃F", "bonded_neighbours_Å": {"Si1": "H3 1.48, H2 1.48, H4 1.48, F5 1.60"}, "bader_charges_e": {"Si1": 2.96, "H4": -0.7, "F5": -0.87}}]}, "run_times": ["r²SCAN+rVV10 relaxation in our DFT code, with the learned potential PET-MAD choosing the steps, 4 runs (192 to 196 atoms): 95 to 291 s each on 16 vCPUs (AMD EPYC).", "r²SCAN+rVV10 single point in our DFT code, with a search for lower electronic states, 4 runs (192 to 196 atoms): 101 to 147 s each on 16 vCPUs (AMD EPYC).", "search for low forms with the learned potential PET-MAD and D3(BJ), 5 runs (192 to 196 atoms): 2,082 to 7,269 s each on 16 vCPUs (AMD EPYC, Intel Xeon).", "search for low forms with the learned potential PET-MAD and D3(BJ) (196 atoms): 4,768 s on 32 vCPUs (AMD EPYC).", "rev-vdW-DF2 single point in our DFT code, with a search for lower electronic states, 4 runs (192 to 196 atoms): 64 to 82 s each on 16 vCPUs (AMD EPYC).", "RPBE single point in our DFT code, with a search for lower electronic states, 4 runs (192 to 196 atoms): 46 to 93 s each on 16 vCPUs (AMD EPYC, Intel Xeon).", "HSE06-D3(BJ) single point in our DFT code, with a search for lower electronic states, 2 runs (196 atoms): 17 to 19 s each on one H200.", "ωB97M-V single point in our DFT code, with a search for lower electronic states, 2 runs (196 atoms): 49 to 52 s each on one H200.", "search for a molecule's low forms with the learned potential OrbMol-v2, 7 runs (2 to 7 atoms): 13 to 25 s each on 8 vCPUs (AMD EPYC).", "r²SCAN+rVV10 relaxation of a molecule in our DFT code, with the learned potential OrbMol-v2 choosing the steps, 7 runs (2 to 8 atoms): 10 to 87 s each on 16 vCPUs (AMD EPYC, Intel Xeon).", "r²SCAN+rVV10 single point of a molecule in our DFT code, with a search for lower electronic states, 7 runs (2 to 8 atoms): 29 to 86 s each on 8 vCPUs (AMD EPYC, Intel Xeon).", "rev-vdW-DF2 single point of a molecule in our DFT code, with a search for lower electronic states, 7 runs (2 to 8 atoms): 16 to 55 s each on 8 vCPUs (AMD EPYC, Intel Xeon).", "RPBE single point of a molecule in our DFT code, with a search for lower electronic states, 7 runs (2 to 8 atoms): 8 to 28 s each on 8 vCPUs (AMD EPYC, Intel Xeon).", "HSE06-D3(BJ) single point of a molecule in our DFT code, with a search for lower electronic states, 6 runs (2 to 5 atoms): 19 to 44 s each on 8 vCPUs (AMD EPYC, Intel Xeon).", "ωB97M-V single point of a molecule in our DFT code, with a search for lower electronic states, 6 runs (2 to 5 atoms): 63 to 215 s each on 8 vCPUs (AMD EPYC, Intel Xeon).", "HSE06-D3(BJ) single point in our DFT code, with a search for lower electronic states, 2 runs (192 atoms): 418 to 428 s each on 16 vCPUs (AMD EPYC).", "ωB97M-V single point in our DFT code, with a search for lower electronic states, 2 runs (192 atoms): 1,727 to 2,219 s each on 16 vCPUs (AMD EPYC).", "HSE06-D3(BJ) single point of a molecule in our DFT code, with a search for lower electronic states (8 atoms): 63 s on 16 vCPUs (Intel Xeon).", "ωB97M-V single point of a molecule in our DFT code, with a search for lower electronic states (8 atoms): 120 s on 16 vCPUs (AMD EPYC).", "r²SCAN+rVV10 single point of the bulk crystal in our DFT code, with a search for lower electronic states (8 atoms): 4 s on 16 vCPUs (AMD EPYC).", "rev-vdW-DF2 single point of the bulk crystal in our DFT code, with a search for lower electronic states (8 atoms): 4 s on 16 vCPUs (AMD EPYC).", "RPBE single point of the bulk crystal in our DFT code, with a search for lower electronic states (8 atoms): 3 s on 16 vCPUs (AMD EPYC).", "HSE06-D3(BJ) single point of the bulk crystal in our DFT code, with a search for lower electronic states (8 atoms): 42 s on 16 vCPUs (AMD EPYC).", "ωB97M-V single point of the bulk crystal in our DFT code, with a search for lower electronic states (8 atoms): 23 s on one H200."]}